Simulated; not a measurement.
{"formula": "Pt4AgZn5", "space_group": "P4/mmm", "property": "relaxed structure and formation energy", "method": {"name": "r²SCAN", "program": "our DFT code", "known_error": "On alloys and other crystals with few anions or none in our tests, it missed measured formation enthalpies by 0.05 eV per atom and volumes by 1.5% on average. Its competing phases and elements may have used any of our builds. Put on one zero, their energies agreed within 0.13 meV per atom in nine of ten, but about one magnetic run in fifty ended in another state."}, "notes": ["A learned potential took the relaxation's first steps, and DFT finished it. No distortion of lower symmetry was looked for, except any that an order of spins or orbitals brings, so the crystal may be unstable against one.", "The values with spin–orbit coupling rest on a further run, with no atom moved. All the others leave it out. In our tests on six compounds, our DFT code and VASP differed by 0.01 eV per atom on average in the coupling's effect on the formation energy.", "The hull is built from a list of measured and predicted phases of these elements, in the same method. Most of those were relaxed by a learned potential and then loosely by DFT, which in a few left the potential's cell as it was.", "In our tests the cohesive energies of 22 transition metals missed by 0.4 eV per atom on average, and a compound carries its elements' errors in proportion.", "The states at the Fermi level are averaged over about 0.1 eV.", "A label such as Pt1 counts that element's sites, in the structure's order.", "The formation energy is relative to fcc Pt, fcc Ag and hcp Zn.", "Our list of phases has no other structure of this formula, so none was compared."], "structure": {"cell": {"a": 2.856, "c": 17.733}, "sites": [["Pt", "2g", 0, 0, 0.2057], ["Pt", "2g", 0, 0, 0.4021], ["Ag", "1a", 0, 0, 0], ["Zn", "1d", 0.5, 0.5, 0.5], ["Zn", "2h", 0.5, 0.5, 0.1104], ["Zn", "2h", 0.5, 0.5, 0.3049]], "relaxed_in": "r²SCAN", "before_relaxation": {"source": "a calculated one from the Alexandria database", "space_group": "P4/mmm", "cell": {"a": 2.875, "c": 18.094}, "sites": [["Pt", "2g", 0, 0, 0.2058], ["Pt", "2g", 0, 0, 0.4021], ["Ag", "1a", 0, 0, 0], ["Zn", "1d", 0.5, 0.5, 0.5], ["Zn", "2h", 0.5, 0.5, 0.11], ["Zn", "2h", 0.5, 0.5, 0.3047]]}}, "values": {"formation_energy_eV_per_atom": -0.513, "energy_above_hull_meV_per_atom": 21, "cohesive_energy_eV_per_atom": 3.81, "band_gap_eV": 0.0, "states_at_fermi_level_per_eV_per_atom": 0.22, "unenhanced_sommerfeld_coefficient_mJ_per_K2_per_mol_of_atoms": 0.52, "density_g_per_cm3": 13.95, "volume_Å3_per_atom": 14.47, "magnetic_order": "none", "formation_energy_with_spin_orbit_eV_per_atom": -0.486, "band_gap_with_spin_orbit_eV": 0.0, "states_at_fermi_level_with_spin_orbit_per_eV_per_atom": 0.22, "dimensions_of_bonding": 3, "is_polar": false, "nearest_neighbours_Å": {"Pt–Zn": 2.63, "Ag–Zn": 2.81}, "neighbours": {"Pt1": "8 Zn (4 at 2.63 and 4 at 2.68 Å) and 4 Pt at 2.86 Å [cuboctahedron]", "Pt2": "8 Zn at 2.66 Å and 4 Pt at 2.86 Å [cuboctahedron]", "Ag": "8 Zn at 2.81 Å and 4 Ag at 2.86 Å [cuboctahedron]", "Zn1": "8 Pt at 2.66 Å and 4 Zn at 2.86 Å [cuboctahedron]", "Zn2": "4 Pt at 2.63 Å, 4 Ag at 2.81 Å and 4 Zn at 2.86 Å [cuboctahedron]", "Zn3": "8 Pt (4 at 2.66 and 4 at 2.68 Å) and 4 Zn at 2.86 Å [cuboctahedron]"}, "shortest_distances_of_other_pairs_Å": {"Pt–Ag": 3.65}, "lowest_mixture_of_other_formulas": [{"formula": "PtZn", "space_group": "P4/mmm", "share_of_atoms": 0.52, "formation_energy_eV_per_atom": -0.632, "structure_is_from": "the Materials Project"}, {"formula": "Pt7Zn12", "space_group": "Pbam", "share_of_atoms": 0.38, "formation_energy_eV_per_atom": -0.542, "structure_is_from": "the Materials Project"}, {"formula": "Ag", "share_of_atoms": 0.1}], "energy_above_that_mixture_meV_per_atom": 21}, "notes_on_the_results": {"notes": ["No lower state came from starting with parallel spins."]}, "run_times": {"relaxation_and_ground_state": ["The learned potential PET-MAD, first guess at the structure, which DFT may not use (10 atoms): 8 s on 4 vCPUs (AMD EPYC).", "Our DFT code, r²SCAN single point, 5 runs (10 atoms): from 11 s (242 k-points, light settings) to 18 s (242 k-points, spin-polarised, light settings) on 4 vCPUs (AMD EPYC), summing to 74 s.", "Our DFT code, r²SCAN relaxation, 2 runs (10 atoms): 13 s (576 k-points, 5 steps) and 14 s (324 k-points, 6 steps) on 16 vCPUs (AMD EPYC).", "Our DFT code, r²SCAN single point with band energies (10 atoms, 392 k-points, bands at 175 k-points): 12 s on 16 vCPUs (AMD EPYC).", "Our DFT code, r²SCAN single point with density of states (10 atoms, 162 k-points, 1,296-point k-mesh for the density of states): 19 s on 4 vCPUs (AMD EPYC).", "Our DFT code, r²SCAN+SOC single point with density of states (10 atoms, 162 k-points, 1,296-point k-mesh for the density of states): 22 s on 16 vCPUs (AMD EPYC).", "Together these used 23 vCPU-minutes."]}}